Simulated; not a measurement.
{"formula": "MoSeS", "space_group": "P-6m2", "property": "point defect", "of": {"defect": "Mn on Mo's site", "site": ["Mo", "1d", "1/3", "2/3", 0.5]}, "method": {"name": "r²SCAN+rVV10 supercell at one k-point, searched from several starting structures in PBEsol, corrected for its size, and set against HSE06's band edges", "program": "VASP 6.6.1, with our DFT code for the band edges and the permittivity, and pydefect 0.10.1 for the correction", "known_error": "Twenty-nine levels of Ti to Cu, nearly all in tetrahedral semiconductors, were 0.2 eV from measured ones on average, but both in gaps of over 3.5 eV were 0.8 too high; formation energies were 0.5 eV off for Schottky and Frenkel pairs, nearly all in halides, and a like calculation of neutral oxygen vacancies was 0.8 eV off."}, "notes": ["Charges from +3 to −1 were calculated, in a supercell of 54 atoms whose images lie 9.7 Å apart. There, at one mean-value k-point, away from Γ, VASP relaxed 25 defect structures with PBEsol, and then, with r²SCAN+rVV10, the best at each charge that the defect held. A relaxation stops, often at its first step in the second functional, once it is predicted to gain under 4 meV more in the first or 8 meV in the second, and that gain is counted. One that runs out of steps may have up to 50 meV left. The size correction (after Kumagai and Oba) uses a static permittivity of 6.4 to 15.8 by axis. Of two sites it is on the one that is lowest at a charge of +3, by 1.15 eV in PBEsol. Its other charges were started only there, and on another site its levels may differ.", "Where Mn has a partly filled d or f shell, its levels are less sure, since r²SCAN misplaces such a shell.", "Only the nearest neighbours are listed, so longer bonds may be left out."], "caution": "The crystal's structure or ground state is in some doubt; see the notes after the results.", "values": {"host_band_gap_eV": 0.99, "stable_charges": [1, 0], "transition_levels": [{"charges": "+1/0", "above_valence_band_eV": 0.39, "below_conduction_band_eV": 0.59}], "formation_energy_with_fermi_level_at_valence_band_top_eV": {"+1": 1.1, "0": 1.49, "-1": 2.61}, "formation_energy_with_fermi_level_in_mid_gap_eV": 1.49, "growth_for_these_energies": {"favours_the_defect": "most", "chemical_potentials_from_elements_at_0_K_eV": {"Mn": -1.67, "Mo": -1.88}, "in_equilibrium_with": ["the phases into which the crystal would decompose, in its place", "solid MoS₂ from the Materials Project", "solid Mo₃Se₄S₂ from our own calculations", "solid MnSe₂ (structure by analogy)"]}, "unpaired_electrons": {"+1": 0, "0": 1}, "capture_of_a_carrier": {"charge_before": 1, "captures": "electron", "zero_phonon_line_eV": 0.59, "relaxation_energy_eV": 0.11, "mean_phonon_energy_meV": 26, "huang_rhys_factor": null, "classical_barrier_to_nonradiative_capture_eV": null, "emission_peak_if_radiative_eV": 0.49, "emission_width_at_300_K_eV": 0.18}}, "structure": {"cell": {"a": 3.237, "c": 12.766}, "sites": [["Mo", "1a", 0, 0, 0], ["Mo", "1d", "1/3", "2/3", 0.5], ["Se", "2g", 0, 0, 0.3683], ["S", "2h", "1/3", "2/3", 0.1204]], "relaxed_in": "r²SCAN+rVV10", "starting_structure": "a calculated one from the Alexandria database"}, "ground_state": {"method": "r²SCAN+rVV10", "program": "our DFT code", "energy_above_hull_meV_per_atom": 13, "magnetic_order": "none"}, "notes_on_the_results": {"notes": ["Aligned by the mean electrostatic potential, HSE06's valence-band top lies 0.25 eV below r²SCAN+rVV10's, and its conduction-band bottom 0.06 eV above r²SCAN+rVV10's, whose gap is 0.67 eV with the supercell's settings. Unless it is said below, a deep level stays put while those edges move, so its depth changes by that edge's shift.", "No negative state was found to be stable in the gap (though the crossing (0/−1) lies only 0.14 eV inside the conduction band).", "At a charge of +1, it has 6 Se at 2.41 Å, where Mo had 6 Se at 2.51 Å. At a charge of 0, with one unpaired electron and 66% of the atoms' spin on one Mn, it has 6 Se at 2.42 Å, where Mo had 6 Se at 2.51 Å.", "These energies put the crystal 13 meV per atom above its competing phases of other formulas, which is within the functional's error, so it is taken as level with them, which narrows the chemical potentials' range or fixes them.", "At a charge of +1 the defect can capture an electron from the conduction-band bottom, which frees 0.59 eV. The atoms then move, by 1.5 amu^½ Å in mass-weighted distance, and give 0.11 eV to phonons, so the emission peaks at 0.49 eV. By the forces that set off that motion, the phonons' mean energy is 26 meV. That makes the band 0.12 eV wide at half its height in the cold, and 0.18 eV at 300 K. The classical barrier to capture and the Huang–Rhys factor are too sensitive to the small forces that were left on the initial structure to be given. Any error in HSE06's gap passes into these energies. Stiff modes rule the phonons' mean energy, so a Huang–Rhys factor made from it would be a lower bound. This isn't the light of a transition within Mn's own d or f shells, which wasn't calculated. In our tests in GaN, this method's emission peaks were 0.15 to 0.9 eV too low.", "Elemental Mn is taken as antiferromagnetic, body-centred cubic δ-Mn. That came out below α-Mn, the real form at room temperature, in the collinear magnetic orders that we calculated.", "The remaining notes are on the crystal's structure and ground state.", "At its size, the gap in r²SCAN+rVV10 is typically 20 to 40% too narrow, by our tests, and can be under half the real one."]}, "run_times": {"this_property": ["Our DFT code, r²SCAN single point, 2 runs (6 atoms): 5 s (98 k-points) and 7 s (432 k-points) on 4 vCPUs (AMD EPYC).", "Our DFT code, r²SCAN single point with band energies, 3 runs (6 atoms): from 6 s (300 k-points, bands at 13 k-points) to 13 s (300 k-points, bands at 124 k-points) on 4 vCPUs (AMD EPYC), summing to 30 s.", "Our DFT code, HSE06 single point with band energies (6 atoms, 243 k-points, bands at 2 k-points): 40 s on 16 vCPUs (AMD EPYC).", "Our DFT code, HSE06 single point (6 atoms, 243 k-points): 28 s on 16 vCPUs (AMD EPYC).", "Our DFT code, r²SCAN DFPT Γ-point phonons, permittivity and Born charges with their ground state (6 atoms, 300 k-points, further k-points of its own for the field's response): 24 s on 16 vCPUs (AMD EPYC).", "pydefect, finite-size charge corrections, 32 runs: 2 to 4 s each on 4 vCPUs, summing to 78 s.", "Its runs, timed or not, include those on the perfect crystal, and any on an element, but not those behind its hull of competing phases."]}}